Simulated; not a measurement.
{"property": "capture of carriers at a defect's level", "host": "4H-SiC", "formula": "SiC", "space_group": "P6_3mc", "defect": "Ge on a site of Si next to an interstitial C", "symbol": "Ge_Si–C_i", "level": "(+1/0)", "lies_on": "the quasi-cubic site of Si", "series": ["Capture at the levels of Ge_Si–C_i in 4H-SiC", "Capture at the (+1/0) level of Ge_Si in 4H-SiC, alone and with a neighbouring defect", "Capture at the (+1/0) level of C_i in 4H-SiC, alone and with a neighbouring defect"], "method": "Every value is calculated by DFT, and not measured, in our plane-wave PAW DFT code. Each is under its method's name: the screened hybrid HSE06; DD-r²SCAN, which is r²SCAN with a share of 1/ε∞ = 0.151 of unscreened exact exchange; the middle-range hybrid HISS; or plain r²SCAN, whose gap is too narrow. The cell has 160 sites, on r²SCAN's lattice, with a shifted 2×2×2 k-mesh and smooth cutoffs centred on 390 eV (HSE06, DD-r²SCAN, HISS and r²SCAN). Each charge's start came from a search of many sites, shapes and spins in r²SCAN and HSE06, on an earlier build. HSE06 relaxed those starts. To find two states that a downhill path joins, one charge's structure is then given the other charge and relaxed. Each method relaxed both states at those spins, and followed each along the line through the minima, with closed shells kept unpolarised. Lower electronic states were searched for at both minima's structures, and not at the other points. The points take a looser SCF tolerance than the default, which moved a test's energy by under 0.2 meV. Where the carrier leaves its orbital on the defect, the difference of the two curves is extended as a straight line. Levels have Kumagai and Oba's correction (Phys. Rev. B 89, 195205), and count from that method's own band edges. The ions beyond the cell are added, as a second vibration that a point charge displaces, to the relaxation energies, Huang–Rhys factors, light, barriers and cross-sections. Cross-sections follow Alkauskas, Yan and Van de Walle (Phys. Rev. B 90, 075202), on each method's anharmonic curves. All take HSE06's electron–phonon coupling with the bands within 26 meV of the edge, uncorrected for the cell's charge, and a point charge's Sommerfeld factor at HSE06's harmonic mean mass. That analysis is by our own code. There is no spin–orbit coupling, dispersion term, vibrational entropy or narrowing of the gap by vibrations.", "lab_check": {"result": "This kind missed most of the marks that were set before it was compared with measurements. Only its levels passed. The figures are HSE06's, mostly for Si, Ge and GaN, and no gate oxide or silicon nitride was checked.", "levels": "Passed in HSE06 and DD-r²SCAN, and missed in the other two. 55 of 57 were found, and missed by 0.13 eV on average (10% of the gap), and by up to 0.67. DD-r²SCAN's missed by 0.13, HISS's by 0.18 and r²SCAN's by 0.28. Differences within a host missed by 0.14 eV, which is 90% of their mean size, though those over 0.2 eV had the right sign in 93% of pairs. The only three in oxides (Ga₂O₃ and ZnO) were all about 0.4 eV too shallow (34 to 71% of their depth). HSE06's gaps of GaN and AlN are 8% too narrow, and the other hybrids' 5 to 16% too wide. Oxides' gaps may be further off.", "relaxation_energies": "Missed. 20 were too large by 0.17 eV on average (53% of the measured mean), as an offset and not a factor, and the other hybrids' were larger still. In GaN about 0.07 eV of that comes from how the measured ones are defined. Changes within a host were good to 28%, and those over 0.1 eV had the right sign in 96% of pairs. Ten phonon energies were 37% too low, largely as they leave out the ions beyond the cell.", "light": "Missed. All 16 energies were too low, by 0.45 eV on average (17%; DD-r²SCAN's missed by 12% and HISS's by 11%) and by up to 1.3 in ZnO, though changes over 0.2 eV within a host all had the right sign. Ten widths in GaN were within 11% on average, but their order was unreliable.", "cross_sections": "Missed badly. 30 of 44 got a value. The 16 that release under three times their relaxation energy were off by a median factor of 10, and by up to 10⁵. The other 14 were off by a median factor of about 6,000, and by up to 10¹⁰ or more, nearly all too low, as were all 7 at attractive centres.", "barriers": "Missed. The cross-sections' own had a value for only 11, which missed by 0.02 eV on average, or as much as their size. Of the 16 classical barriers on the curves, 8 were under 0.1 eV, and the rest were 0.12 to 2.3 eV. So a high barrier or a small cross-section here doesn't show that the real capture is slow."}, "known_error": "A random sample, of 69 levels of 25 defects, was repeated in HSE06 in a cell about twice as large, at one k-point. In gaps over 2 eV the levels moved by 0.3% of the gap on average, the relaxation energies by 1.5% of their mean and the barriers by 5% of theirs. In narrower gaps those were 1.3%, 7% and 27%, the last mostly in a few cases. Cross-sections typically moved under twofold, but at worst by over 10⁵ (in Ge). By the later, fuller set of those repeats, about one in nine distances between the minima, and one in seven Huang–Rhys factors, moved by 10% or more. Searching 26 crossings in all coordinates changed their barriers by about 20% of their mean, and lowered 5 by over 0.1 eV. In a small cell, VASP's HSE06 repeated 172 sums of the two relaxation energies to 0.3% of their mean in the wider gaps, and to 0.5% in the narrower. In one more it ended in another electronic state, and was 55% higher. A barrier that rests on an extended curve is rough. Searching 61 defects again, with three times the random moves, found a lower state at 7 of their 183 stable charges (4%).", "definitions": "Q is the mass-weighted distance along the straight line from the higher charge's minimum (x = 0) to the lower's (x = 1). A charge's relaxation energy is its energy at the other's structure above its own minimum. Its phonon energy is from the cell's curvature along Q about that minimum, and its Huang–Rhys factor counts the phonons in its relaxation. A barrier on the curves is the least classical energy at which the two states meet, with the carrier at its band's edge. Tunnelling or a crossing off the line can make a real activation energy far lower, and a repulsive centre's field adds to it. Marcus's is (released − λ)²/4λ, for the mean relaxation energy λ, where the two are within twofold. A capture is inverted if it releases more than the final charge's relaxation energy. Light's energies are vertical ones, between the level and that band's edge. They're given where they lie in the gap and both charges keep the carrier on the defect, and don't show that it glows. A width is at half height, for a Gaussian. It takes one vibration along the line for all those in the cell, and so is narrower than they would give wherever soft and stiff ones both take part. A cross-section is for direct capture by many phonons alone, into one final structure, and is the coefficient over √(3kT/m), with the density-of-states mass. It leaves out capture through excited or hydrogen-like states, other vibrations, Auger capture and light, so a real one can be far larger. The carrier is taken to be in its band, though many oxides trap holes by themselves. A host's atom between the sites, with an empty site beside it, has sometimes just swung aside by about 1 Å, with its bonds whole. A small v is a vacancy.", "notes_with_values_in_HSE06_unless_they_name_another_method": ["Some of these results are doubtful; see the notes after them."], "band_gap_eV": {"HSE06": 3.14, "DD-r²SCAN": 3.5, "HISS": 3.68, "r²SCAN": 2.61}, "level_above_valence_band_eV": {"HSE06": 1.66, "DD-r²SCAN": 1.71, "HISS": 1.86, "r²SCAN": 1.26}, "distance_between_the_minima_u½Å": {"HSE06": 0.96, "DD-r²SCAN": 0.91, "HISS": 0.97, "r²SCAN": 0.85}, "longest_move_of_an_atom_Å": {"HSE06": 0.1, "DD-r²SCAN": 0.09, "HISS": 0.1, "r²SCAN": 0.08}, "part_of_each_relaxation_energy_from_ions_beyond_the_cell_eV": 0.09, "states": [{"charge": 1, "net_spin_μB": 1, "structure_in_HSE06": "One Ge lies on a 4-fold site of Si, with 4 C at 1.91 to 1.95 Å. One C lies 0.69 Å from a 4-fold site of C, with 1 C at 1.30 Å and 2 Si at 1.83 Å. Those two atoms are 2.56 Å apart. Of the host's other atoms, these have drawn apart: Si–C from 1.88 to 2.59 Å and C–Si from 1.88 to 2.56 Å.", "relaxation_energy_eV": {"HSE06": 0.46, "DD-r²SCAN": 0.46, "HISS": 0.51, "r²SCAN": 0.41}, "phonon_energy_meV": {"HSE06": 54, "DD-r²SCAN": 58, "HISS": 57, "r²SCAN": 58}, "Huang_Rhys_factor": {"HSE06": 7.5, "DD-r²SCAN": 7.0, "HISS": 8.0, "r²SCAN": 6.2}}, {"charge": 0, "net_spin_μB": 2, "structure_in_HSE06": "One Ge lies on a 4-fold site of Si, with 4 C at 1.85 to 1.95 Å. One C lies 0.71 Å from a 4-fold site of C, with 1 C at 1.35 Å and 2 Si at 1.77 to 1.78 Å. Those two atoms are 2.65 Å apart. Of the host's other atoms, these have drawn apart: Si–C from 1.88 to 2.59 Å and C–Si from 1.88 to 2.55 Å.", "relaxation_energy_eV": {"HSE06": 0.48, "DD-r²SCAN": 0.48, "HISS": 0.55, "r²SCAN": 0.42}, "phonon_energy_meV": {"HSE06": 63, "DD-r²SCAN": 67, "HISS": 68, "r²SCAN": 65}, "Huang_Rhys_factor": {"HSE06": 6.9, "DD-r²SCAN": 6.6, "HISS": 7.5, "r²SCAN": 5.8}}], "electron_capture": {"reaction": "Ge_Si–C_i(+1) + e⁻ → Ge_Si–C_i(0)", "centre": "attractive", "energy_released_eV": {"HSE06": 1.48, "DD-r²SCAN": 1.79, "HISS": 1.83, "r²SCAN": 1.35}, "barrier_rests_on_an_extended_curve_in": "DD-r²SCAN and HISS", "Marcus's_barrier_eV": {"HSE06": 0.55, "DD-r²SCAN": 0.94, "HISS": 0.8, "r²SCAN": 0.53}, "emitted_light_eV": {"HSE06": 1.0, "DD-r²SCAN": 1.31, "HISS": 1.28, "r²SCAN": 0.93}, "its_width_at_0_K_eV": {"HSE06": 0.42, "DD-r²SCAN": 0.44, "HISS": 0.46, "r²SCAN": 0.41}, "absorbed_light_that_frees_the_carrier_eV": {"HSE06": 1.93, "DD-r²SCAN": 2.25, "HISS": 2.33, "r²SCAN": 1.76}, "doubts_on_the_cross_section": "In HSE06 the capture releases over three times its relaxation energy, where one vibration gives far too little, and other routes usually take over. An attractive centre often captures much faster through its hydrogen-like states.", "direct_multiphonon_cross_section_at_300_K_cm²": {"HSE06": 1.3e-17, "DD-r²SCAN": 1.4e-19, "HISS": 7e-19, "r²SCAN": 2e-17}, "its_range_among_the_hybrids_in_decades": 2.0, "in_HSE06": {"coupling_eV_per_u½Å": 0.06, "coupling_taken_at": "Ge_Si–C_i(0)", "Sommerfeld_factor_at_300_K": 9.5, "coefficient_at_300_K_cm³_per_s": 2.6e-10, "cross_section_cm²": {"150 K": 1.3e-17, "450 K": 2.3e-17}, "its_activation_energy_near_300_K_eV": 0.02}}, "hole_capture": {"reaction": "Ge_Si–C_i(0) + h⁺ → Ge_Si–C_i(+1)", "centre": "neutral", "energy_released_eV": {"HSE06": 1.66, "DD-r²SCAN": 1.71, "HISS": 1.86, "r²SCAN": 1.26}, "Marcus's_barrier_eV": {"HSE06": 0.77, "DD-r²SCAN": 0.83, "HISS": 0.84, "r²SCAN": 0.43}, "emitted_light_eV": {"HSE06": 1.21, "DD-r²SCAN": 1.26, "HISS": 1.35, "r²SCAN": 0.85}, "its_width_at_0_K_eV": {"HSE06": 0.42, "DD-r²SCAN": 0.43, "HISS": 0.45, "r²SCAN": 0.41}, "absorbed_light_that_frees_the_carrier_eV": {"HSE06": 2.14, "DD-r²SCAN": 2.19, "HISS": 2.4, "r²SCAN": 1.68}, "doubts_on_the_cross_section": "In HSE06 the capture releases over three times its relaxation energy, where one vibration gives far too little, and other routes usually take over.", "direct_multiphonon_cross_section_at_300_K_cm²": {"HSE06": 2.1e-21, "DD-r²SCAN": 1.2e-21, "HISS": 5.7e-22, "r²SCAN": 2.4e-19}, "its_range_among_the_hybrids_in_decades": 0.6, "in_HSE06": {"coupling_eV_per_u½Å": 0.0076, "coupling_taken_at": "Ge_Si–C_i(+1)", "Sommerfeld_factor_at_300_K": 1.0, "coefficient_at_300_K_cm³_per_s": 1.9e-14, "cross_section_cm²": {"150 K": 1.7e-21, "450 K": 4.2e-21}, "its_activation_energy_near_300_K_eV": 0.03}}, "agreement_between_methods": {"the_level_lies": {"in the gap's upper half": "HSE06 and HISS", "in the gap's lower half": "DD-r²SCAN and r²SCAN"}, "the_lower_barrier_on_the_curves_is": {"the electron's": "HSE06, DD-r²SCAN and HISS", "the hole's": "r²SCAN"}, "the_electron's_capture_is": {"inverted": "HSE06, DD-r²SCAN, HISS and r²SCAN"}, "the_hole's_capture_is": {"inverted": "HSE06, DD-r²SCAN, HISS and r²SCAN"}, "range_of_λ_among_the_hybrids_as_percent_of_its_mean": 12}, "atoms_in_HSE06": {"orbital_that_takes_the_carrier": "By Löwdin's projections at x = 0.5 and one k-point, which can make like atoms differ, it has 55% on C1 (mostly p), 9% on C2 (mostly p) and 6% on Ge1 (mostly p), and 3% on the half of the atoms that is furthest from the defect.", "bonds_and_near_distances_that_change_most_Å_from_+1_to_0": ["C2–Ge1 1.949 → 1.854", "C2–C1 1.300 → 1.354", "Si1–C1 1.826 → 1.774", "Si2–C1 1.828 → 1.778", "Si5–C6 1.877 → 1.842", "C4–Si4 1.872 → 1.841"], "columns": "atom | place at x = 0, in Å from the defect's middle | move to x = 1, in Å | moments at x = 0 and 1, in μB | Bader charges likewise", "nearest_atoms": ["C1 | -0.01 -1.27 -0.11 | 0.00 -0.07 -0.06 | 0.11 0.54 | -1.25 -1.53", "Ge1 | 0.01 1.27 0.11 | -0.01 0.01 -0.03 | 0.03 0.10 | 1.62 1.62", "C2 | 0.01 -0.33 -1.00 | 0.00 0.08 0.04 | 0.44 0.53 | -1.04 -1.22", "Si1 | -1.73 -1.81 0.23 | 0.04 0.00 -0.01 | 0.05 0.10 | 2.89 2.90", "Si2 | 1.70 -1.78 0.25 | -0.05 -0.02 -0.04 | 0.05 0.09 | 2.89 2.90", "C3 | 1.63 2.02 -0.58 | 0.01 0.03 0.00 | 0.02 0.03 | -2.50 -2.54", "C4 | -1.61 2.00 -0.58 | -0.02 0.04 0.00 | 0.01 0.04 | -2.50 -2.55", "C5 | 0.00 1.02 2.03 | 0.00 0.01 -0.01 | 0.00 0.00 | -2.51 -2.53", "C6 | 1.55 -3.45 -0.54 | 0.03 -0.05 0.00 | 0.00 0.03 | -2.83 -2.86", "Si3 | -0.02 -0.63 -2.75 | 0.02 0.01 0.07 | 0.07 0.12 | 2.90 2.89", "Si4 | -1.56 3.75 0.08 | -0.01 0.01 0.00 | 0.00 0.01 | 2.87 2.89", "Si5 | 3.09 -4.31 0.09 | 0.01 -0.01 0.00 | 0.00 0.01 | 2.87 2.88"]}, "curves_in_HSE06": {"columns": "x | Q in u½Å | the cell's energy in eV above its own minimum, of Ge_Si–C_i(+1) | of Ge_Si–C_i(0). Brackets mark a point that the curve leaves out, as one charge's electrons are changing their state there or before it, and a dash one that wasn't obtained.", "points": ["-3.29 | -3.16 | 2.624 | –", "-2.33 | -2.24 | 1.377 | (2.770)", "-1.43 | -1.37 | 0.564 | 1.792", "-0.64 | -0.61 | 0.124 | 0.942", "0.00 | 0.00 | 0.000 | 0.387", "0.25 | 0.24 | 0.021 | 0.225", "0.50 | 0.48 | 0.087 | 0.103", "0.75 | 0.72 | 0.201 | 0.027", "1.00 | 0.96 | 0.366 | 0.000", "1.58 | 1.51 | 0.961 | 0.155", "2.12 | 2.04 | 1.819 | 0.616", "2.67 | 2.56 | 2.972 | 1.411", "3.23 | 3.10 | (4.459) | 2.608"]}, "host_crystal": {"primitive_cell_Å": ["3.0779 0.0000 0.0000", "-1.5390 2.6655 0.0000", "0.0000 0.0000 10.0772"], "supercell_matrix": [[0, 4, 0], [2, -1, -1], [-5, -2, 0]], "nearest_image_Å": 12.3, "means_over_directions_in_r²SCAN": {"optical_permittivity": 6.64, "static_permittivity": 10.0, "mean_longitudinal_optical_phonon_meV": 121}, "masses_of_one_band_and_valley_in_HSE06": {"electron": {"density_of_states": 0.35, "harmonic_mean": 0.34}, "hole": {"density_of_states": 1.6, "harmonic_mean": 0.68}}}, "notes_on_the_results": {"notes_with_values_in_HSE06_unless_they_name_another_method": ["In the search for starts Ge_Si–C_i(0) had another spin within 0.1 eV, so its spin is undecided.", "In the search for starts this pair at +1 and 0 lay above its separated parts at every Fermi level, so there it isn't bound, and would last only while they can't move."]}, "run_times": ["HSE06 relaxation and search for lower electronic states in our DFT code, 3 runs (161 atoms): 27 to 42 s each on one H100.", "HSE06 in our DFT code: both charges' relaxations, the points of both curves, and the searches for lower electronic states (161 atoms): 210 s on one H100.", "HSE06 relaxation of the perfect supercell, and band edges in the primitive cell, in our DFT code (160 atoms): 12 s on one H200.", "HSE06 electron–phonon couplings with the band edges in our DFT code (161 atoms): 123 s on one H100.", "DD-r²SCAN in our DFT code: both charges' relaxations, the points of both curves, and the searches for lower electronic states (161 atoms): 251 s on one H100.", "DD-r²SCAN relaxation of the perfect supercell, and band edges in the primitive cell, in our DFT code (160 atoms): 15 s on one H100.", "HISS in our DFT code: both charges' relaxations, the points of both curves, and the searches for lower electronic states (161 atoms): 269 s on one H100.", "HISS relaxation of the perfect supercell, and band edges in the primitive cell, in our DFT code (160 atoms): 33 s on one H200.", "r²SCAN in our DFT code: both charges' relaxations, the points of both curves, and the searches for lower electronic states (161 atoms): 1,271 s on 32 vCPUs (AMD EPYC 9755).", "r²SCAN relaxation of the perfect supercell, and band edges in the primitive cell, in our DFT code (160 atoms): 17 s on 32 vCPUs (AMD EPYC)."]}